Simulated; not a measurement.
{"film": "amorphous In–Ga–Zn oxide (In:Ga:Zn = 3:1:1)", "defect": "one added H", "series": "Added H atoms in amorphous In–Ga–Zn oxide (In:Ga:Zn = 3:1:1), from site to site", "method": "Plane-wave PAW DFT in our DFT code, at the one k-point (¼, ¼, ¼) and at the film's own fixed lattice. r²SCAN found the structures, with the middle of a smooth cutoff at 330 eV in the searches and then at 540 eV. HSE06, DD-PBE0 and HISS are single points at those structures, at 510 eV. DD-PBE0 has 1/ε∞ = 0.26 of exact exchange, by the film's calculated ε∞, and HISS is a double range-separated hybrid. An even number of electrons was relaxed without spin, and then tested for a lower magnetic state in r²SCAN, but in the hybrids only at saddles with a narrow gap. \"HSE06, relaxed\" is no single point, but has each structure converged again in HSE06. At each charge DFT relaxed starting structures about the site, and for a full shell that stayed there a learned potential proposed more. The lowest form at the site was taken, which needn't be the lowest in the cell. Where hops were searched, it then settled, step by step, into any lower minimum that it reaches with its electrons kept, either over less than 0.2 eV or, if that minimum is no hop away, by a way no higher than its lowest hop. Values are for the settled form unless they say otherwise. H was searched throughout one sphere, of radius 3.5 Å about an O, so its forms lie at different places. At +1 it's a hydroxyl. At −1 it was searched as H⁻ on metal, and separately as a hydroxyl beside two electrons that metals trap within 4.2 Å of the H, and a level takes the lower of those in each method unless it says otherwise. That second search mostly began by drawing two metals together as the O between them made way. It had no learned potential, hops or settling, so how fast its form arises is unknown, and charge 0 wasn't started from it. A formation energy has the Fermi level at the conduction edge, counts O from ½O₂ and H from ½H₂ at rest, and has Kumagai and Oba's correction for a charge's images. A level (q/q′) is the Fermi level at which those charges tie. Levels are counted from the same method's conduction edge in the perfect cell, with its atoms at rest, so a negative one is in the gap and a positive one in the band. That edge is at Γ, from a 2×2×2 mesh. Electrons that spread over more than a quarter of the atoms are the band's, and give no value. Atoms' shares and charges, lengths and harmonic wavenumbers are r²SCAN's. A free energy adds the ideal gas and three modes for each atom that comes or goes, and no other change in the film's vibrations or edges. To see whether the glass itself had relaxed, each full shell's form was undone, with any missing O put back in the best of up to 25 holes. A form one hop away wasn't, and may include such a gain. It's the end of one of the lowest few hops, and others may end lower. In, Ga and Zn count as bonded to O within 2.65, 2.35 and 2.5 Å, and to H within 2.45, 2.2 and 2.25. A bond to O is broken or made if it passes that by 0.15 Å on both sides. Coordinates are in Å from the O, the vacant site, the H or the middle of two H.", "film's_making": "The film is modelled by 8 cubic, periodic and stoichiometric cells of 168 atoms, with no surface and no hydrogen of their own. A learned potential cooled each from a melt, at 10 K/ps from 1,900 to 700 K, at no pressure. r²SCAN relaxed the cells to zero pressure, though a cube keeps a shear stress of about 1 GPa, and aged them: it put a vacancy (neutral, and +2) or a proton at each O, or a hydride beside each metal atom, relaxed, undid that and relaxed again, and kept any form that was over 0.04 eV lower with no O–O or metal–metal bond. A wider search can still find lower ones. A sputtered or ALD film isn't made so, and its structure may differ.", "known_errors": "At 34 sites r²SCAN's search was repeated with twice the effort and another seed. Of their 60 forms, 49 kept their energy within 0.05 eV. Seven came out lower, by up to 0.4 eV (about 30% of r²SCAN's gap), and four higher, by up to 0.75. Forms in five compositions were relaxed again in cells eight times as large, in r²SCAN at the lower cutoff and with no new search. Some bare vacancies then gave their electrons to the band, and fell by 0.4 to 1.5 eV (30% of r²SCAN's gap or more), so the small cell can hold forms that a film wouldn't. They were all three neutral ones whose filled level lay within 0.3 eV of the conduction edge, three of 13 from there to 0.7, and seven of nine at +1 within 0.6, but none of 13 deeper forms. With electrons kept at the defect, 39 levels moved by 0.05 eV (root mean square; 4% of that gap), and 81 formation energies by 0.06, but 20 others, in which more than five atoms move over 0.5 Å, by 0.18 (15%). At the same structures, 16 r²SCAN levels differed in VASP by 0.04 eV, and 40 formation energies by 0.07 (root mean squares; 3 and 5% of the gap). From each method's conduction edge, 29 levels lay on average 0.57 eV higher in r²SCAN than in the RPA with G₀W₀'s edge, and 0.40 higher in HSE06 (19 and 14% of G₀W₀'s gap). DD-PBE0's and HISS's differed from the RPA's by 2 and 5% of it (root mean squares), though their gaps are 17% wider. Those tests were made before the hydroxyl was searched at −1. With about twice the starts its energy stayed within 0.05 eV at 17 of 24 sites, fell at six, by up to 0.3 eV (about 25% of r²SCAN's gap), and rose at one, by 0.4. A site then also starts from the whole cell's other minima, which lowered about one in eight, by a median of 0.3 eV and up to 1.2. Others may be missed by as much. In cells eight times as large, 20 forms with two electrons trapped beside one H were relaxed again too. Five of the nine whose filled level lay over r²SCAN's conduction edge or within 0.3 eV of it gave them to the band, but none of 11 deeper ones. With their electrons kept, their levels moved by 0.05 eV (root mean square; 3% of r²SCAN's gap). With the hydroxyl, 13 r²SCAN levels differed in VASP by 0.02 eV (2% of the gap), and 11 lay on average 0.57 eV over the RPA's, HSE06's 0.36 over, DD-PBE0's 0.04 under and HISS's 0.06 over (19, 12, 1 and 2% of G₀W₀'s gap). The correction for images puts its whole charge at the H, which by a model of two point charges lowers its level by about 0.02 eV.", "lab_check": "We found no measured thermodynamic level or formation energy of this defect in an amorphous film, so those and their trends with composition are unchecked. r²SCAN and HSE06 make H a shallow donor in crystalline ZnO, In₂O₃ and β-Ga₂O₃, as H or muonium is observed to be, while DD-PBE0 and HISS put its (+1/−1) level 0.3 eV under β-Ga₂O₃'s conduction edge. In dense amorphous InGaZnO₄ each method makes the lowest H⁺ stabler than the lowest H⁻ up to the conduction edge, in all eight cells, and in HSE06 no neutral atom was stable at any of 58 sites, as measured carriers and muons imply. A hydroxyl beside two trapped electrons, which was searched after that check, is stabler than the cell's lowest H⁺ at the edge in one of them in DD-PBE0 and HISS, and in none in r²SCAN or HSE06. With no bar set, H⁻'s filled level there (at the 50 or so sites where it stood out from the valence band) was on average 27% shallower in HSE06 than a measured state that grows with H but may be OH's, and 3 to 6% deeper in HISS and DD-PBE0. Five of hydrogen's harmonic wavenumbers in crystalline ZnO and In₂O₃ were 5.3% from measured ones in r²SCAN (root mean square, with the stretches' anharmonicity taken out), which just misses our bar of 5%. HSE06's gap of amorphous InGaZnO₄ is 21% under measured ones, and DD-PBE0's and HISS's are 8 to 9% over.", "cell": {"atoms": "In42 Ga14 Zn14 O98", "side_Å": 13.07, "film's_density_g/cm³": 6.27}, "site": "cell 5, site 126, an O that was chosen at random, apart from its cell's others", "cell's_gap_eV": {"r²SCAN": 1.24, "HSE06": 2.33, "DD-PBE0": 3.11, "HISS": 3.23, "HSE06, relaxed": 2.39}, "calculated_static_permittivity_in_the_correction": 13.9, "charges": [{"charge": "+1", "starting_structures": "55, of which 16 went to another place or bonding", "hydrogen_is": "a hydroxyl", "hydrogen": [{"nearest_O_Å": 0.994, "next_O_Å": 1.65, "between_those_O_Å": 2.64, "nearest_O's_metals": "In at 2.18 Å (6 O), In at 2.21 Å (6 O), In at 2.44 Å (6 O)", "Bader_charge_e": 0.59}], "from_the_chosen_site_Å": 1.13, "film's_change": {"furthest_move": "O by 0.42 Å"}, "atoms_within_3.5_Å_xyz": "H 0.00 0.00 0.00; O -0.87 0.44 0.18; O 1.32 -0.90 -0.40; Zn 0.80 0.00 -2.10; In -0.01 1.78 1.68; In -2.19 -0.97 -0.88; Ga 0.29 -2.51 -0.49; O -0.52 -1.46 -2.08; O 0.24 1.88 -1.93; O 1.86 2.02 0.64; In 2.77 0.03 0.68; O 0.19 0.01 2.90; In -1.83 2.30 -1.06; O -1.53 -2.79 -0.01; Ga 1.36 2.99 -0.85; O -0.45 3.38 0.17", "H's_wavenumbers_cm⁻¹": [3086, 1274, 897], "formation_energy_eV": {"r²SCAN": -0.93, "HSE06": -0.8, "DD-PBE0": -0.47, "HISS": -0.5, "HSE06, relaxed": -0.76}, "of_which_the_images'_correction_in_r²SCAN_eV": 0.1, "a_lower_form_one_hop_away": {"hop": "the proton moves to another O", "barrier_in_r²SCAN_eV": 0.98, "formation_energy_eV": {"r²SCAN": -1.03, "HSE06": -0.87, "DD-PBE0": -0.53, "HISS": -0.56, "HSE06, relaxed": -0.83}}, "to_add_for_a_free_energy_eV": {"for its H, against 0.05 bar of H₂": {"100 °C": 0.44, "250 °C": 0.57}}}, {"charge": "0", "searched_without": "any start from the hydroxyl beside trapped electrons, which with one electron may be a form too, and the lowest", "starting_structures": "2, of which 2 gave electrons to the conduction band", "no_form": "r²SCAN found none here, and the hybrids weren't tried."}, {"charge": "−1", "searched_as": "H⁻ on metal", "starting_structures": "45, of which 8 went to another place or bonding and 12 gave electrons to the conduction band", "hydrogen_is": "H on metal", "hydrogen": [{"nearest_O_Å": 2.51, "its_metals": "In at 1.90 Å (5 O), In at 2.00 Å (5 O)", "Bader_charge_e": -0.44}], "from_the_chosen_site_Å": 3.69, "film's_change": {"furthest_move": "O by 0.63 Å", "move_over_0.5_Å": "2 O and 1 Zn", "bonds_broken": "1 In–O", "bonds_made": "1 In–O and 1 Zn–O"}, "atoms_within_3.5_Å_xyz": "H 0.00 0.00 0.00; In -1.47 -0.83 -0.87; In 1.36 0.76 -1.26; O -0.36 0.23 -2.47; O 2.24 -1.07 -0.67; O -0.04 1.30 2.23; O -1.85 -1.43 1.13; O 0.08 2.52 -0.76; Zn -1.41 -0.02 2.30; Ga -0.15 2.67 1.04; O -2.71 1.08 -1.15; O -0.46 -2.75 -1.73; O 0.93 -2.92 1.34; In 1.38 -2.98 -0.69; In -1.24 2.19 -2.35", "H's_wavenumbers_cm⁻¹": [1242, 1113, 666], "highest_filled_Kohn–Sham_level_with_over_8%_on_H,_where_near_or_over_the_valence_edge_eV": {"r²SCAN": -0.72, "HSE06": -1.53, "DD-PBE0": -2.3, "HISS": -2.3, "HSE06, relaxed": -1.58}, "formation_energy_eV": {"r²SCAN": 1.76, "HSE06": 1.7, "DD-PBE0": 1.36, "HISS": 1.47, "HSE06, relaxed": 1.66}, "of_which_the_images'_correction_in_r²SCAN_eV": 0.08, "a_lower_form_one_hop_away": {"hop": "H moves among the metals", "barrier_in_r²SCAN_eV": 0.56, "formation_energy_eV": {"r²SCAN": 1.65, "HSE06": 1.59, "DD-PBE0": 1.26, "HISS": 1.34, "HSE06, relaxed": 1.56}}, "to_add_for_a_free_energy_eV": {"for its H, against 0.05 bar of H₂": {"100 °C": 0.3}}}, {"charge": "−1", "searched_as": "a hydroxyl beside two trapped electrons", "starting_structures": "95, of which 64 gave electrons to the conduction band, 15 went to another place or bonding and 2 trapped their charge elsewhere in the film", "hydrogen_is": "a hydroxyl", "hydrogen": [{"nearest_O_Å": 0.984, "next_O_Å": 1.82, "between_those_O_Å": 2.79, "nearest_O's_metals": "Ga at 2.07 Å (5 O), Ga at 2.23 Å (6 O), In at 2.26 Å (6 O)", "Bader_charge_e": 0.6}], "trapped_electrons": {"of_the_highest_filled_level": "Zn with 2 O has 21% (and gains 0.52 e), In with 4 O has 14% (and gains 0.52 e)", "closest_of_those_metals": "Zn–In at 2.55 Å, against 3.32 in the perfect film"}, "from_the_chosen_site_Å": 3.23, "film's_change": {"furthest_move": "O by 2.17 Å", "move_over_0.5_Å": "6 O, 1 Ga and 1 In", "bonds_broken": "5 In–O, 2 Ga–O and 1 Zn–O", "bonds_made": "3 In–O and 2 Ga–O"}, "atoms_within_3.5_Å_xyz": "H 0.00 0.00 0.00; O -0.52 0.59 -0.59; O 0.78 -0.89 1.38; Ga -0.64 -2.06 1.30; In -0.63 2.53 0.57; Ga -2.58 0.73 -0.57; In 1.93 -0.73 -2.07; O -2.33 -1.37 1.16; O -2.36 1.38 1.29; O 2.97 0.46 -0.47; Ga -0.38 1.94 -2.36; In 1.23 0.55 2.78; O -0.57 -3.04 -0.22; O 0.66 2.38 2.12; O 2.19 -2.34 -0.69; O 1.39 1.25 -2.70; O -2.78 -0.74 -1.78; O 0.55 3.20 -1.01; In 3.06 -1.31 0.92; O -2.04 2.44 -1.37", "H's_wavenumbers_cm⁻¹": [3319, 935, 862], "trapped_electrons'_Kohn–Sham_level_eV": {"r²SCAN": 0.01, "HSE06": -0.48, "DD-PBE0": -1.19, "HISS": -0.92, "HSE06, relaxed": -0.63}, "formation_energy_eV": {"r²SCAN": 1.25, "HSE06": 0.99, "DD-PBE0": 0.65, "HISS": 0.65, "HSE06, relaxed": 0.95}, "of_which_the_images'_correction_in_r²SCAN_eV": 0.08, "relaxed_at_+1,_in_r²SCAN_at_the_lower_cutoff": {"over_the_form_given_at_+1_eV": 1.04, "film's_furthest_atom_from_its_first_place_Å": 2.2}}], "level_(+1/−1)_from_the_conduction_edge_eV": {"r²SCAN": 1.09, "HSE06": 0.89, "DD-PBE0": 0.56, "HISS": 0.57, "HSE06, relaxed": 0.86}, "that_level_with_each_form_at_−1_eV": {"searched as H⁻ on metal": {"r²SCAN": 1.34, "HSE06": 1.25, "DD-PBE0": 0.91, "HISS": 0.98, "HSE06, relaxed": 1.21}, "searched as a hydroxyl beside two trapped electrons": {"r²SCAN": 1.09, "HSE06": 0.89, "DD-PBE0": 0.56, "HISS": 0.57, "HSE06, relaxed": 0.86}}, "that_level_with_the_lower_forms_one_hop_away_eV": {"r²SCAN": 1.14, "HSE06": 0.93, "DD-PBE0": 0.59, "HISS": 0.61, "HSE06, relaxed": 0.89}, "stable_charge_at_the_conduction_edge,_before_any_hop": {"r²SCAN": "+1", "HSE06": "+1", "DD-PBE0": "+1", "HISS": "+1", "HSE06, relaxed": "+1"}, "those_methods_agree_on_it": true, "notes": ["In the first form at −1, it settled outside the places or the bonding that were searched, and the values are for where it went.", "In the second form at −1, in r²SCAN, the highest filled level lies over the conduction edge or within 0.3 eV of it, so in a larger cell the band may take its electrons.", "In the second form at −1, the film doesn't go back once the defect is undone, but in r²SCAN stays 0.63 eV over where it began."], "note_on_the_runs": "A run of rough relaxations has up to four, with the time of all and the steps of the longest.", "run_times": ["rough r²SCAN relaxations of a search, in our DFT code, 33 runs (168 to 169 atoms): 42 to 632 s each on 8 vCPUs (AMD EPYC, Intel Xeon).", "relaxations with a learned potential, and not DFT, 2 runs (169 atoms): 7 to 8 s each on one shared H100.", "r²SCAN relaxation and single point, in our DFT code, 5 runs (168 to 169 atoms): 196 to 399 s each on 8 vCPUs (AMD EPYC, Intel Xeon).", "single points in HSE06, DD-PBE0, HISS, with the search for lower states, in our DFT code, 3 runs (168 to 169 atoms): 41 to 50 s each on one H200.", "HSE06 relaxation and single point, in our DFT code, 3 runs (168 to 169 atoms): 20 to 32 s each on one H200.", "r²SCAN force constants by finite differences, in our DFT code, 3 runs (169 atoms): 254 to 541 s each on 8 vCPUs (AMD EPYC).", "the molecule H₂ in each method, in our DFT code (2 atoms): 46 s on one H200.", "rough r²SCAN relaxations of a search, in our DFT code, 26 runs (168 to 169 atoms): 221 to 2,742 s each on 4 vCPUs (AMD EPYC, Intel Xeon).", "single points in HSE06, DD-PBE0, HISS, with the search for lower states, in our DFT code (169 atoms): 47 s on one H100.", "HSE06 relaxation and single point, in our DFT code (169 atoms): 33 s on one H100.", "single points in r²SCAN, HSE06, DD-PBE0, HISS, with the search for lower states, in our DFT code (168 atoms): 120 s on one H200.", "single points in HSE06, with the search for lower states, in our DFT code (168 atoms): 38 s on one H200."]}